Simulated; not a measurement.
{"formula": "AgNbO3", "space_group": "Pbcm", "property": "relaxed structure and ground state", "method": {"name": "PBE0", "program": "dft", "in_general": "The crystal is relaxed with density functional theory in a plane-wave PAW code, using PBE0, a hybrid functional with a quarter of exact exchange, with spin. DFT starts from a learned potential's guess (PET-MAD or PET-OMat) where that lies near the starting structure, and from the starting structure too where the guess goes far. A few collinear magnetic orders are tried wherever a moment survives, and the relaxation keeps the starting symmetry unless such an order lowers it. All this is at 0 K, for perfectly ordered crystals, without zero-point energy, spin–orbit coupling, a Hubbard U or long-range dispersion forces. Here r²SCAN relaxes each crystal first and searches its magnetic orders. PBE0 then relaxes it again on a coarser k-mesh, and its energy is corrected to the usual mesh by the change that r²SCAN shows between the two. In HSE06, where we tested it, that leaves an error of about 2 meV per atom in an insulator, and up to 20 in a metal. Where both functionals give a crystal no moments and a gap of over 0.15 eV, and r²SCAN shows that the coarser mesh displaces its structure, that is corrected in the same way.", "caveats": ["Here k is in the reciprocal axes of the conventional cell. PBE0 is meant for wide gaps. In our tests, those that it put under 5 eV were 0.5 eV too wide on average, though ZnO's and AgCl's were a little too narrow."]}, "values": {"volume_Å3_per_atom": 12.25, "density_g_per_cm3": 6.74, "formation_energy_eV_per_atom": -1.964, "band_gap_eV": 4.11, "least_direct_gap_eV": 4.16, "magnetic_order": "none"}, "structure": {"cell": {"a": 5.582, "b": 5.65, "c": 15.543}, "sites": [["Ag", "4c", 0.2424, 0.25, 0], ["Ag", "4d", 0.2393, 0.2208, 0.25], ["Nb", "8e", 0.2559, 0.7163, 0.125], ["O", "4c", 0.8037, 0.25, 0], ["O", "4d", 0.2992, 0.7689, 0.25], ["O", "8e", 0.0369, 0.0282, 0.6383], ["O", "8e", 0.4675, 0.0363, 0.1116]], "relaxed_in": "PBE0", "starting_structure": "a measured one from the Crystallography Open Database", "before_relaxation": {"space_group": "Pbcm", "cell": {"a": 5.546, "b": 5.603, "c": 15.636}, "sites": [["Ag", "4c", 0.2445, 0.25, 0], ["Ag", "4d", 0.2423, 0.2274, 0.25], ["Nb", "8e", 0.2548, 0.7234, 0.125], ["O", "4c", 0.8043, 0.25, 0], ["O", "4d", 0.3022, 0.7664, 0.25], ["O", "8e", 0.0334, 0.0273, 0.6387], ["O", "8e", 0.4662, 0.0364, 0.1113]]}}, "measured": ["Measured at 292 K: a = 5.546 Å, b = 5.603 Å and c = 15.636 Å (Fábry et al., Acta Crystallographica C, 2000; COD 1100916). The relaxed volume is 0.9% larger. In the measured cell, the relaxed fractional coordinates put every atom within 0.05 Å of its measured place."], "notes_on_the_results": {"notes": ["Relaxed AgNbO₃: space group Pbcm, 40 atoms in the primitive cell, 12.25 Å³ per atom, 6.74 g/cm³", "Neighbours: Ag1 has 9 O at 2.45 to 2.87 Å [3 more O at 3.09 to 3.13 Å]. Ag2 has 8 O at 2.51 to 2.71 Å [1 more O at 3.02 Å]. Nb has 6 O at 1.86 to 2.19 Å [NbO₆ octahedron, uneven bonds, angles 82 to 99°]. O1 has 2 Nb at 1.98 Å (161° apart) and 3 Ag (1 at 2.45 and 2 at 2.84 Å). O2 has 2 Nb at 1.98 Å (158° apart) and 2 Ag at 2.58 and 2.59 Å. O3 and O4 have 2 Nb (1 at 1.86 and 1 at 2.17 to 2.19 Å) (154 to 166° apart) and 3 Ag at 2.46 to 2.87 Å. The shortest Ag–Nb distance is 3.27 Å, Nb–Nb 3.89 Å and Ag–Ag 3.89 Å.", "Formation energy: −1.964 eV per atom, from fcc Ag (space group Fm-3m), bcc Nb (space group Im-3m) and O₂ molecules.", "Magnetism: no moments.", "r²SCAN had relaxed the crystal to 12.24 Å³ per atom.", "Band gap (PBE0): 4.11 eV, indirect, from a point near k = (0.45, 0.15, 0) to the zone-boundary point k = (0.5, 0.5, 0). The least direct gap is 4.16 eV, at a point near k = (0.5, 0.48, 0). On this structure r²SCAN's gap is 2.28 eV, and its least direct gap is 2.32 eV. Here k is in the reciprocal axes of the conventional cell. PBE0 is meant for wide gaps. In our tests, those that it put under 5 eV were 0.5 eV too wide on average, though ZnO's and AgCl's were a little too narrow."]}, "run_times": {"this_calculation": ["The learned potential PET-MAD, first guess at the structure, which DFT may not use (40 atoms): 9 s on 4 vCPUs (AMD EPYC).", "r²SCAN single point, 2 runs (40 atoms): 17 s (12 k-points) and 35 s (18 k-points, spin-polarised) on 4 vCPUs (AMD EPYC).", "r²SCAN single point, 2 runs (40 atoms): 11 s (80 k-points) and 14 s (100 k-points) on 16 vCPUs (AMD EPYC).", "r²SCAN relaxation (40 atoms, 18 k-points, 7 steps): 12 s on 16 vCPUs (AMD EPYC).", "PBE0 relaxation (40 atoms, 12 k-points, 7 steps): 2.3 min on 16 vCPUs (AMD EPYC).", "r²SCAN single point with band energies, 4 runs (40 atoms, 18 k-points): from 8 s (bands at 7 k-points) to 16 s (bands at 34 k-points) on 16 vCPUs (AMD EPYC), summing to 47 s.", "r²SCAN single point with band energies (40 atoms, 18 k-points, bands at 5 k-points): 25 s on 4 vCPUs (AMD EPYC).", "PBE0 single point with band energies (40 atoms, 18 k-points, bands at 6 k-points): 57 s on 16 vCPUs (AMD EPYC).", "Together these used 81 vCPU-minutes."]}}